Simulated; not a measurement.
{"series": "Ions by the loss of Cp from MCp(CO)(PF3), in the gas", "what_changes": "the central atom, M", "about": "These values are gathered from the members' own records, and the series may have further members that aren't given here. A pair of members is compared in the methods that have both. The methods disagree on it if two put it in opposite orders, each by more than any stated margin, and it's otherwise too close to tell if one is within that margin. Signs are counted likewise. A percentage is null where the mean size is within the margin. Agreement between methods doesn't show that they're right.", "quantities": [{"quantity": "the threshold at 0 K of dissociative attachment, with the electron on what is lost, in eV", "methods_and_checks": ["A threshold is the least energy that an electron has to bring for the parts at rest, with no barrier or resonance calculated, and a negative one means that the step gives out energy. Single points in PySCF, in a triple-zeta basis with diffuse functions (quadruple zeta for CCSD(T)), on ωB97X-D3(BJ) structures, with a shared spin–orbit shift and, unless the value is vertical, zero-point energy. A member may never have been made. Each ion has the lowest form that any start reached. Other isomers weren't searched for, and may lie lower. Thresholds of attachment aren't checked against measurements."], "members": [{"member": "e⁻ + MnCp(CO)(PF3) → Mn(CO)(PF3) + Cp⁻", "note": "The methods disagree on the spin of MnCp(CO)(PF3): the singlet is lower in B2GP-PLYP-D3(BJ), by up to 0.20 eV. The relaxed MnCp(CO)(PF3) is taken as the triplet in every method. In the reference determinant of B2GP-PLYP-D3(BJ), MnCp(CO)(PF3) is a mixture of spins (⟨S²⟩ is 2.24, against 2.00 for a pure triplet), which makes B2GP-PLYP-D3(BJ) less sure. Its own record has more doubts.", "ωB97M-V": 2.18, "PBE0-D3(BJ)": 1.87, "r²SCAN-D4": 2.08, "B2GP-PLYP-D3(BJ)": 2.21}, {"member": "e⁻ + RhCp(CO)(PF3) → Rh(CO)(PF3) + Cp⁻", "ωB97M-V": 2.0, "PBE0-D3(BJ)": 2.01, "r²SCAN-D4": 2.08, "B2GP-PLYP-D3(BJ)": 2.34}, {"member": "e⁻ + IrCp(CO)(PF3) → Ir(CO)(PF3) + Cp⁻", "ωB97M-V": 2.46, "PBE0-D3(BJ)": 2.59, "r²SCAN-D4": 2.58, "B2GP-PLYP-D3(BJ)": 2.77}], "agreement": {"margin": 0.05, "all methods": {"on_each_member's_sign": {"agree": 3, "disagree": 0}, "on_each_pair's_order": {"agree": 2, "disagree": 1}}, "PBE0-D3(BJ) against ωB97M-V": {"on_each_member's_sign": {"agree": 3, "disagree": 0}, "on_each_pair's_order": {"agree": 2, "disagree": 1}, "mean_difference": -0.0567, "mean_absolute_difference_as_percent_of_the_mean_size": 6.8, "mean_absolute_difference_in_changes_between_members_as_percent_of_their_mean_size": 95.7}, "r²SCAN-D4 against ωB97M-V": {"on_each_member's_sign": {"agree": 3, "disagree": 0}, "on_each_pair's_order": {"agree": 2, "disagree": 0, "too_close_to_tell": 1}, "mean_difference": 0.0333, "mean_absolute_difference_as_percent_of_the_mean_size": 4.5, "mean_absolute_difference_in_changes_between_members_as_percent_of_their_mean_size": 47.8}, "B2GP-PLYP-D3(BJ) against ωB97M-V": {"on_each_member's_sign": {"agree": 3, "disagree": 0}, "on_each_pair's_order": {"agree": 2, "disagree": 1}, "mean_difference": 0.227, "mean_absolute_difference_as_percent_of_the_mean_size": 10.2, "mean_absolute_difference_in_changes_between_members_as_percent_of_their_mean_size": 67.4}}}, {"quantity": "the threshold at 0 K of dissociative ionisation, in eV", "methods_and_checks": ["A threshold is the least energy that an electron has to bring for the parts at rest, with no barrier or resonance calculated, and a negative one means that the step gives out energy. Single points in PySCF, in a triple-zeta basis with diffuse functions (quadruple zeta for CCSD(T)), on ωB97X-D3(BJ) structures, with a shared spin–orbit shift and, unless the value is vertical, zero-point energy. A member may never have been made. Each ion has the lowest form that any start reached. Other isomers weren't searched for, and may lie lower. The check that follows covers only the members that are marked as within it. On 16 measured thresholds of dissociative ionisation (of halomethanes, three hydrides and three carbonyls), ωB97M-V is off by a mean of 0.25 eV (2.1%), which passes the limit of 3% that was set beforehand, as do its trends."], "members": [{"member": "e⁻ + MnCp(CO)(PF3) → Mn(CO)(PF3)⁺ + Cp + 2 e⁻", "note": "The methods disagree on the spin of MnCp(CO)(PF3): the singlet is lower in B2GP-PLYP-D3(BJ), by up to 0.20 eV. The relaxed MnCp(CO)(PF3) is taken as the triplet in every method. In the reference determinant of B2GP-PLYP-D3(BJ), MnCp(CO)(PF3) is a mixture of spins (⟨S²⟩ is 2.24, against 2.00 for a pure triplet), which makes B2GP-PLYP-D3(BJ) less sure.", "ωB97M-V": 10.04, "PBE0-D3(BJ)": 10.03, "r²SCAN-D4": 10.69, "B2GP-PLYP-D3(BJ)": 10.44}, {"member": "e⁻ + RhCp(CO)(PF3) → Rh(CO)(PF3)⁺ + Cp + 2 e⁻", "ωB97M-V": 11.35, "PBE0-D3(BJ)": 11.39, "r²SCAN-D4": 11.46, "B2GP-PLYP-D3(BJ)": 11.9}, {"member": "e⁻ + IrCp(CO)(PF3) → Ir(CO)(PF3)⁺ + Cp + 2 e⁻", "ωB97M-V": 12.42, "PBE0-D3(BJ)": 12.4, "r²SCAN-D4": 12.31, "B2GP-PLYP-D3(BJ)": 12.72}], "agreement": {"margin": 0.05, "all methods": {"on_each_member's_sign": {"agree": 3, "disagree": 0}, "on_each_pair's_order": {"agree": 3, "disagree": 0}}, "PBE0-D3(BJ) against ωB97M-V": {"on_each_member's_sign": {"agree": 3, "disagree": 0}, "on_each_pair's_order": {"agree": 3, "disagree": 0}, "mean_difference": 0.00333, "mean_absolute_difference_as_percent_of_the_mean_size": 0.2, "mean_absolute_difference_in_changes_between_members_as_percent_of_their_mean_size": 2.5}, "r²SCAN-D4 against ωB97M-V": {"on_each_member's_sign": {"agree": 3, "disagree": 0}, "on_each_pair's_order": {"agree": 3, "disagree": 0}, "mean_difference": 0.217, "mean_absolute_difference_as_percent_of_the_mean_size": 2.6, "mean_absolute_difference_in_changes_between_members_as_percent_of_their_mean_size": 31.9}, "B2GP-PLYP-D3(BJ) against ωB97M-V": {"on_each_member's_sign": {"agree": 3, "disagree": 0}, "on_each_pair's_order": {"agree": 3, "disagree": 0}, "mean_difference": 0.417, "mean_absolute_difference_as_percent_of_the_mean_size": 3.7, "mean_absolute_difference_in_changes_between_members_as_percent_of_their_mean_size": 10.5}}}, {"quantity": "the threshold at 0 K of dissociative attachment, with the electron on what remains, in eV", "methods_and_checks": ["A threshold is the least energy that an electron has to bring for the parts at rest, with no barrier or resonance calculated, and a negative one means that the step gives out energy. Single points in PySCF, in a triple-zeta basis with diffuse functions (quadruple zeta for CCSD(T)), on ωB97X-D3(BJ) structures, with a shared spin–orbit shift and, unless the value is vertical, zero-point energy. A member may never have been made. Each ion has the lowest form that any start reached. Other isomers weren't searched for, and may lie lower. Thresholds of attachment aren't checked against measurements."], "members": [{"member": "e⁻ + MnCp(CO)(PF3) → Mn(CO)(PF3)⁻ + Cp", "note": "The methods disagree on the spin of MnCp(CO)(PF3): the singlet is lower in B2GP-PLYP-D3(BJ), by up to 0.20 eV. The relaxed MnCp(CO)(PF3) is taken as the triplet in every method. The double hybrid lies 0.63 eV outside the other functionals' range for this value. Either side may be wrong, as where one determinant describes a species badly. Its own record has more doubts.", "ωB97M-V": 2.73, "PBE0-D3(BJ)": 2.37, "r²SCAN-D4": 2.63, "B2GP-PLYP-D3(BJ)": 3.36}, {"member": "e⁻ + RhCp(CO)(PF3) → Rh(CO)(PF3)⁻ + Cp", "ωB97M-V": 1.67, "PBE0-D3(BJ)": 1.53, "r²SCAN-D4": 1.41, "B2GP-PLYP-D3(BJ)": 1.51}, {"member": "e⁻ + IrCp(CO)(PF3) → Ir(CO)(PF3)⁻ + Cp", "ωB97M-V": 2.33, "PBE0-D3(BJ)": 2.11, "r²SCAN-D4": 1.88, "B2GP-PLYP-D3(BJ)": 2.09}], "agreement": {"margin": 0.05, "all methods": {"on_each_member's_sign": {"agree": 3, "disagree": 0}, "on_each_pair's_order": {"agree": 3, "disagree": 0}}, "PBE0-D3(BJ) against ωB97M-V": {"on_each_member's_sign": {"agree": 3, "disagree": 0}, "on_each_pair's_order": {"agree": 3, "disagree": 0}, "mean_difference": -0.24, "mean_absolute_difference_as_percent_of_the_mean_size": 10.7, "mean_absolute_difference_in_changes_between_members_as_percent_of_their_mean_size": 20.8}, "r²SCAN-D4 against ωB97M-V": {"on_each_member's_sign": {"agree": 3, "disagree": 0}, "on_each_pair's_order": {"agree": 3, "disagree": 0}, "mean_difference": -0.27, "mean_absolute_difference_as_percent_of_the_mean_size": 12.0, "mean_absolute_difference_in_changes_between_members_as_percent_of_their_mean_size": 33.0}, "B2GP-PLYP-D3(BJ) against ωB97M-V": {"on_each_member's_sign": {"agree": 3, "disagree": 0}, "on_each_pair's_order": {"agree": 3, "disagree": 0}, "mean_difference": 0.0767, "mean_absolute_difference_as_percent_of_the_mean_size": 15.3, "mean_absolute_difference_in_changes_between_members_as_percent_of_their_mean_size": 82.1}}}]}